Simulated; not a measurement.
{"formula": "Li4GaCr3O8", "space_group": "P2/m", "property": "relaxed structure and formation energy", "method": {"name": "r²SCAN+U (U = 1 eV on Cr)", "program": "dft", "known_error": "On oxides and halides with a U in our tests, it missed measured formation enthalpies by 0.03 eV per atom and volumes by 1% on average. Its competing phases and elements may have used any of our builds. Put on one zero, their energies agreed within 0.13 meV per atom in nine of ten, but about one magnetic run in fifty ended in another state."}, "notes": ["A learned potential took the relaxation's first steps, and DFT finished it. No distortion of lower symmetry was looked for, except any that an order of spins or orbitals brings, so the crystal may be unstable against one.", "The hull is built from a list of measured and predicted phases of these elements, in the same method. Most of those were relaxed by a learned potential and then loosely by DFT, which in a few left the potential's cell as it was.", "The energies of the metals with a U, and of O₂, F₂ and Cl₂, each have a shift that is fitted to measured formation enthalpies.", "A label such as Li1 counts that element's sites, in the structure's order.", "The formation energy is relative to bcc Li, α-Ga, Cr's fitted energy and O₂'s fitted energy.", "The relaxed crystal is itself among the listed phases, one from the Materials Project.", "In our tests on oxides, the gap in r²SCAN with a U missed measured ones by 0.5 eV on average, and was about as often too wide as too narrow.", "r²SCAN+U can choose the wrong magnetic order, or give one to a crystal that really has none."], "values": {"formation_energy_eV_per_atom": -2.368, "energy_above_hull_meV_per_atom": 12, "band_gap_eV": 3.61, "density_g_per_cm3": 4.52, "volume_Å3_per_atom": 8.76, "magnetic_order": "antiferromagnetic", "kind_of_order_is_decided_in_this_method": true, "net_moment_μB_per_formula_unit": 0.0, "dimensions_of_bonding": 3, "is_polar": false, "nearest_neighbours_Å": {"Ga–O": 1.99, "Cr–O": 2.0, "Li–O": 2.12}, "neighbours": {"Li1, Li2 and Li3": "6 O at 2.12 to 2.14 Å [LiO₆ octahedron, angles 86 to 94°]", "Ga": "6 O at 1.99 Å [GaO₆ octahedron, angles 87 to 93°]", "Cr1 and Cr2": "6 O at 2.00 Å [CrO₆ octahedron, angles 86 to 94°]", "O1 and O3": "1 Ga at 1.99 Å, 2 Cr at 2.00 Å and 3 Li at 2.12 to 2.14 Å", "O2": "3 Cr at 2.00 Å and 3 Li (1 at 2.12 and 2 at 2.14 Å)"}, "shortest_distances_of_other_pairs_Å": {"Ga–Cr": 2.9, "Li–Li": 2.9, "Cr–Cr": 2.9, "Li–Cr": 2.92, "Li–Ga": 2.92}, "lowest_mixture_of_other_formulas": [{"formula": "LiCrO2", "space_group": "R-3m", "share_of_atoms": 0.75, "formation_energy_eV_per_atom": -2.41, "structure_is_from": "the Materials Project"}, {"formula": "LiGaO2", "space_group": "Pna2_1", "share_of_atoms": 0.25, "formation_energy_eV_per_atom": -2.291, "structure_is_from": "the Materials Project"}], "energy_above_that_mixture_meV_per_atom": 12}, "structure": {"cell": {"a": 5.022, "b": 5.82, "c": 5.078, "beta": 109.22}, "sites": [["Li", "1a", 0, 0, 0], ["Li", "1b", 0, 0.5, 0], ["Li", "2j", 0.5, 0.2498, 0], ["Ga", "1g", 0.5, 0, 0.5], ["Cr", "1h", 0.5, 0.5, 0.5], ["Cr", "2k", 0, 0.2495, 0.5], ["O", "2m", 0.2438, 0, 0.7262], ["O", "2n", 0.2402, 0.5, 0.726], ["O", "4o", 0.2591, 0.249, 0.2738]], "relaxed_in": "r²SCAN+U (U = 1 eV on Cr)", "before_relaxation": {"source": "a calculated one from the Materials Project", "space_group": "P2/m", "cell": {"a": 5.116, "b": 5.921, "c": 5.163, "beta": 109.3}, "sites": [["Li", "1a", 0, 0, 0], ["Li", "1b", 0, 0.5, 0], ["Li", "2j", 0.5, 0.25, 0], ["Ga", "1g", 0.5, 0, 0.5], ["Cr", "1h", 0.5, 0.5, 0.5], ["Cr", "2k", 0, 0.2494, 0.5], ["O", "2m", 0.244, 0, 0.7264], ["O", "2n", 0.2409, 0.5, 0.7264], ["O", "4o", 0.2587, 0.2488, 0.2736]]}}, "notes_on_the_results": {"notes": ["Through its 6 O, Li1 shares edges with 6 Li, 2 Ga and 4 Cr, and corners with 2 Ga and 4 Cr. Through its 6 O, Li2 shares edges with 6 Li and 6 Cr, and corners with 4 Ga and 2 Cr. Through its 6 O, Li3 shares edges with 6 Li, 2 Ga and 4 Cr, and corners with 6 Cr. Through its 6 O, Ga shares edges with 6 Li and 6 Cr, and corners with 6 Li. Through its 6 O, each Cr shares edges with 6 Li, 2 Ga and 4 Cr, and corners with 6 Li.", "Another structure of this formula, one from the Materials Project in space group P-1, is level with the crystal, and has nearly the same volume.", "Occupations of the d shells' natural orbitals, out of 1 for each spin, with U = 1 eV on Cr: Cr1, majority 0.99, 0.98 × 2, 0.31 × 2 and minority 0.25, 0.24, 0.10 × 2, 0.09; Cr2, majority 0.99 × 3, 0.31 × 2 and minority 0.25, 0.24, 0.10, 0.09 × 2.", "Whether the band gap is direct is left open, since the calculated cell, of 32 atoms, is nearly 8 copies of a smaller one, whose bands it folds together."]}, "run_times": {"relaxation_and_ground_state": ["r²SCAN+U single point, 10 runs (16 atoms): from 9 s (60 k-points, light settings) to 22 s (72 k-points, spin-polarised, light settings) on 4 vCPUs (Intel Xeon), summing to 2.7 min.", "r²SCAN+U single point, 16 runs (spin-polarised): from 5 s (32 atoms, 32 k-points, light settings) to 34 s (32 atoms, 144 k-points) on 16 vCPUs, summing to 3.5 min.", "r²SCAN+U relaxation, 4 runs (spin-polarised): from 13 s (16 atoms, 60 k-points, 5 steps) to 24 s (32 atoms, 36 k-points, 5 steps) on 16 vCPUs (Intel Xeon), summing to 74 s.", "r²SCAN+U single point with band energies, 3 runs (32 atoms, 144 k-points, spin-polarised): from 19 s (bands at 10 k-points) to 31 s (bands at 78 k-points) on 16 vCPUs (Intel Xeon), summing to 75 s.", "Together these used 1.8 vCPU-hours."]}}